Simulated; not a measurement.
{"formula": "ZnNiCr4S8", "space_group": "F-43m", "property": "electric field gradients and quadrupole couplings", "method": {"name": "r²SCAN", "program": "our DFT code", "known_error": "In our tests on 74 crystals, none a known magnet or with a U, 83 quadrupole couplings lay typically 10% from the measured ones, but small ones can be far off, and in four salts with nearly degenerate d orbitals Fe's Mössbauer splittings were mostly 1.6 to 3 times too large."}, "notes": ["The gradients are for atoms at rest. Vzz is the tensor's principal value of largest size. A coupling is the size of eQVzz/h, for the isotope's tabulated quadrupole moment Q (Stone, IAEA, INDC(NDS)-0833, 2021). A site's number counts its element's sites in the structure's order.", "The gradient at Ni is less sure than the known error says. In our repeats of gradients over 0.3 × 10²¹ V/m² that passed our other checks, our DFT code's and VASP's sizes differed by over a quarter at 17 of 48 sites of Ni and 12 of 44 of Ir, against 4% of all others.", "The remaining notes are on the crystal's structure and ground state.", "r²SCAN's large moments can open a gap in a chalcogenide or pnictide of Fe, Co or Ni that is really a metal, as FeSe is, though a real gap may also be over twice as wide.", "r²SCAN can choose the wrong magnetic order, or give one to a crystal that really has none."], "caution": "The crystal's structure or ground state is in some doubt; see the notes after the results.", "values": {"sites": {"Zn": {"Vzz_1e21_V_per_m2": -0.023, "asymmetry": 0.0, "isotope": "67Zn", "quadrupole_coupling_size_MHz": 0.067, "highest_NQR_line_MHz": 0.02}, "Ni": {"Vzz_1e21_V_per_m2": -6.63, "asymmetry": 0.0, "isotope": "61Ni", "quadrupole_coupling_size_MHz": 26.0, "highest_NQR_line_MHz": 13.0}, "Cr": {"Vzz_1e21_V_per_m2": -0.96, "asymmetry": 0.0, "isotope": "53Cr", "quadrupole_coupling_size_MHz": 3.48, "highest_NQR_line_MHz": 1.74}, "S1": {"Vzz_1e21_V_per_m2": 3.34, "asymmetry": 0.04, "Vzz_axis": "towards a neighbouring Ni", "isotope": "33S", "quadrupole_coupling_size_MHz": 5.61, "highest_NQR_line_MHz": 2.81}, "S2": {"Vzz_1e21_V_per_m2": 2.95, "asymmetry": 0.26, "Vzz_axis": "along ⟨111⟩ (towards a neighbouring Zn)", "isotope": "33S", "quadrupole_coupling_size_MHz": 4.94, "highest_NQR_line_MHz": 2.5}}}, "structure": {"cell": {"a": 9.935}, "sites": [["Zn", "4a", 0, 0, 0], ["Ni", "4c", 0.25, 0.25, 0.25], ["Cr", "16e", 0.6243, 0.6243, 0.6243], ["S", "16e", 0.3824, 0.3824, 0.3824], ["S", "16e", 0.8654, 0.8654, 0.8654]], "relaxed_in": "r²SCAN", "starting_structure": "a calculated one, made by putting other elements into a structure from the Materials Project or the Crystallography Open Database and relaxing it with the learned potential PET-OMat"}, "ground_state": {"method": "r²SCAN", "program": "our DFT code", "energy_above_hull_meV_per_atom": 3, "magnetic_order": "ferrimagnetic"}, "notes_on_the_results": {"notes": ["By Löwdin's projections, S1's p orbital along the axis of Vzz holds 1.55 electrons, and the two across it 1.60 each on average; S2's p orbital along the axis of Vzz holds 1.62 electrons, and the two across it 1.61 each on average. These counts move charge from anions to cations, so they compare only between sites with like neighbours, and to about 0.03 electron. In our tests an imbalance of under 0.2 electron followed the gradient poorly.", "The gradients are those of the magnetic state, whose order, uneven filling of the orbitals or slight distortion can give a site a gradient or an asymmetry that the structure's symmetry forbids. Where it makes a site's atoms differ, the largest is given. Vzz runs from +0.85 to +3.34 at S1, from +2.81 to +2.95 at S2 and from −0.96 to +0.65 at Cr. An NQR line leaves out the hyperfine field of that order, which would split it.", "The remaining notes are on the crystal's structure and ground state.", "A distortion to a lower symmetry strains the crystal by up to 1.3% and shifts atoms by up to 0.05 Å, which is averaged out in the structure that is given."]}, "run_times": {"this_property": ["Our DFT code, r²SCAN single point with electric field gradients (28 atoms, 108 k-points, spin-polarised): 49 s on 16 vCPUs (AMD EPYC).", "Our DFT code, r²SCAN single point (28 atoms, 108 k-points, spin-polarised): 61 s on 16 vCPUs (AMD EPYC).", "Together these used 29 vCPU-minutes."]}}